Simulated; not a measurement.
{"formula": "LaGeSe3", "space_group": "P2_1/c", "property": "Bader charges", "method": {"name": "r²SCAN+rVV10, with Bader's analysis of the density", "program": "our DFT code", "known_error": "In our tests on over 100 crystals, our DFT code's and VASP's mean charges of an element differed by 0.01 e in the median, and by about 0.3 e at most, in perchlorates, where our DFT code's match a calculation with all the electrons."}, "notes": ["Sites are numbered by element in the order of the structure's list, and are given only where an element's atoms differ by 0.05 e or more.", "A Bader charge is not an oxidation state: in a salt it's usually smaller, and in an alloy it also counts how the atoms share the space.", "Our own script averages the atoms' charges, and gives any maximum of the density on a bond between two like atoms of a non-metal or metalloid to those atoms.", "The remaining notes are on the crystal's structure and ground state.", "The gap in r²SCAN+rVV10 is typically 20 to 30% too narrow, by our tests."], "values": {"mean_charges_e": {"La": 1.89, "Ge": 0.74, "Se": -0.88}, "charges_of_unlike_sites_e": {"Se1": -0.91, "Se2": -0.88, "Se3": -0.84}, "mean_basin_volumes_Å3": {"La": 22.2, "Ge": 15.7, "Se": 31.6}}, "structure": {"cell": {"a": 6.953, "b": 7.958, "c": 11.626, "beta": 124.33}, "sites": [["La", "4e", 0.2106, 0.1239, 0.2512], ["Ge", "4e", 0.1472, 0.6011, 0.0694], ["Se", "4e", 0.0839, 0.1787, 0.9351], ["Se", "4e", 0.2955, 0.6917, 0.9415], ["Se", "4e", 0.4214, 0.0245, 0.7826]], "relaxed_in": "r²SCAN+rVV10", "starting_structure": "a calculated one from the Alexandria database"}, "ground_state": {"method": "r²SCAN+rVV10", "program": "our DFT code", "energy_above_hull_meV_per_atom": 2, "magnetic_order": "none"}, "run_times": {"this_property": ["Our DFT code, r²SCAN+rVV10 single point with Bader charges (20 atoms, 72 k-points): 26 s on 16 vCPUs (AMD EPYC)."]}}